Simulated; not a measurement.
{"material": "amorphous Ta₅₃Al₃₁Nb₁₆ oxide", "family": "optical oxide films and glasses", "design": {"base": "Ta", "second": "Al", "second_percent": 31, "third": "Nb", "third_percent": 16, "fourth": null, "fourth_percent": 0}, "nominal_atomic_percent": {"Al": 9.72, "Nb": 5.02, "O": 68.65, "Ta": 16.61}, "method": "One cell of this glass, which learned potentials quenched from the melt and DFT then relaxed. One cell's values scatter about the glass's. Springs kept the hot anions from pairing. So fast a quench leaves more disorder than a real glass has, and the composition may really crystallise or unmix. VASP then calculated the cells in r²SCAN+rVV10 at one k-point, without spin. A cell counts as relaxed if no force is over 0.15 eV/Å. A learned potential proposes how the ions follow a strain or a field, and directions in which it slides are pinned. That can leave one cell's modulus a fifth too high. The moduli are Voigt's averages, an upper bound. Neighbours are counted within 1.32 times the cation's usual distance to its three nearest anions, and their means are over the cations. The mean bond length averages each kind of bond's median. The formation energy is from the elements' crystals and molecules, whose runs had their own cutoff and k-meshes, with no correction. The electrons' responses are plain r²SCAN's. The spectrum is of independent electrons on a finer mesh, with the empty bands raised by HSE06's shift. Tauc's line is fitted where α is 30,000 to 200,000 per cm, and no gap is given where it ends well below the cells' lowest transitions. The index is at 633 nm, from ε∞ in a finite field, with that spectrum's dispersion.", "check_against_measurements": {"summary": "Against measurements on dense films and bulk glasses of oxides and oxynitrides, this method's mean error, and its root-mean-square error in a change, were: density 1% low and 5% (45 cases); Young's modulus 18% low and 21% (29 cases); index 1% high and 3% (34 cases); dielectric constant κ 3% low and 37% (76 cases); Tauc gap 13% low and 23% (31 cases, and 1 with no value). Over amorphous materials of all sorts, they were 1% high and 2% for 50 bond lengths, and 1% high and 13% for 53 coordination numbers. No formation energy or thermal conductivity was compared.", "properties": {"density": {"bar": "met", "least_change_taken_as_resolved": "12%"}, "Young's modulus": {"bar": "missed, with an error in a change of 21% (23% among films), against a bar of 11% and 64% for predicting no change", "least_change_taken_as_resolved": "26%"}, "refractive index": {"bar": "missed, with an error in a change of 4.1% among films, against a bar of 3.5% and 19% for predicting no change", "least_change_taken_as_resolved": "7%"}, "dielectric constant κ": {"bar": "missed, with an error in a change of 37% (45% among films), against a bar of 15% and 90% for predicting no change", "least_change_taken_as_resolved": "57%"}, "Tauc gap": {"bar": "missed, with an error in a change of 23%, against a bar of 9% and 39% for predicting no change", "least_change_taken_as_resolved": "26%"}, "mean bond length": {"bar": "missed, with an error in a change of 2.7% among films, against a bar of 2% and 22% for predicting no change", "least_change_taken_as_resolved": "4%"}, "mean coordination number": {"bar": "missed, with an error in a change of 13% (15% among films), against a bar of 10% and 69% for predicting no change", "least_change_taken_as_resolved": "17%"}}}, "atoms_in_the_cell": {"Al": 10, "Nb": 5, "O": 70, "Ta": 17}, "density_g_per_cm3": 5.923, "youngs_modulus_gpa": 90.024, "mean_coordination": 5.25, "mean_bond_length_angstrom": 1.912, "formation_energy_ev_per_atom": -3.022, "static_dielectric_constant": 14.708, "refractive_index": 1.983, "tauc_gap_ev": 4.594, "bulk_modulus_gpa": 66.817, "shear_modulus_gpa": 35.291, "electronic_dielectric_constant": 3.781, "hse06_gap_between_levels_at_gamma_ev": 3.775, "failures": [], "structure_from_the_learned_potential": {"cubic_cell_side_angstrom": 11.221, "positions_angstrom": {"Al": [[6.647, 8.517, 11.12], [3.94, 6.423, 4.31], [5.441, 10.694, 10.167], [3.909, 7.616, 10.276], [1.197, 11.122, 9.172], [10.369, 1.642, 10.796], [3.342, 1.576, 10.68], [8.552, 10.245, 5.883], [6.728, 9.054, 7.791], [11.196, 2.175, 4.714]], "Nb": [[10.501, 5.434, 4.198], [5.89, 5.2, 11.106], [7.375, 7.08, 4.944], [11.126, 4.862, 7.883], [2.24, 2.297, 7.226]], "O": [[10.281, 2.208, 1.393], [9.9, 10.083, 6.984], [4.174, 2.379, 6.745], [3.697, 8.196, 4.411], [4.691, 1.946, 2.395], [10.986, 3.684, 3.697], [4.978, 4.687, 1.451], [3.529, 10.726, 1.753], [2.274, 0.171, 10.595], [6.312, 8.099, 3.777], [2.438, 4.617, 8.002], [9.333, 4.57, 8.081], [5.589, 5.802, 4.738], [0.488, 6.532, 3.418], [9.017, 2.578, 10.116], [8.224, 8.13, 0.652], [9.438, 9.979, 2.491], [1.997, 0.596, 7.722], [4.132, 3.844, 4.214], [0.695, 5.295, 9.549], [3.853, 7.416, 8.527], [10.163, 5.029, 1.725], [7.669, 6.163, 6.628], [7.077, 10.605, 6.932], [3.916, 9.427, 10.497], [1.87, 3.112, 2.545], [5.44, 7.199, 11.16], [2.777, 2.59, 9.311], [0.482, 3.13, 7.77], [7.45, 5.513, 0.854], [10.791, 0.91, 3.599], [0.869, 9.434, 8.719], [3.802, 5.386, 10.18], [9.807, 2.416, 5.803], [3.066, 6.043, 2.81], [7.31, 0.764, 1.987], [6.262, 9.193, 9.474], [6.09, 1.899, 5.26], [9.676, 9.287, 10.046], [5.272, 4.741, 7.229], [1.523, 2.27, 5.52], [4.893, 0.29, 8.605], [8.762, 6.16, 3.934], [11.089, 5.377, 5.936], [4.547, 10.715, 5.975], [5.919, 8.291, 6.365], [9.563, 0.191, 0.53], [3.208, 3.092, 0.392], [8.229, 8.203, 8.167], [9.376, 6.15, 10.202], [5.495, 10.566, 3.495], [6.16, 3.458, 10.344], [7.012, 2.046, 7.655], [8.546, 2.488, 3.303], [1.979, 8.679, 2.297], [0.603, 3.027, 10.98], [4.838, 0.86, 11.199], [2.488, 7.624, 0.149], [7.066, 0.484, 10.047], [0.58, 9.929, 0.548], [1.5, 5.146, 0.787], [7.344, 3.993, 5.265], [6.05, 9.967, 0.663], [8.395, 8.569, 5.332], [3.162, 6.121, 5.882], [8.359, 0.27, 4.667], [6.849, 5.889, 9.357], [10.996, 0.731, 9.511], [10.421, 7.007, 7.948], [10.747, 7.573, 1.141]], "Ta": [[2.216, 4.269, 10.205], [5.545, 0.217, 1.836], [9.269, 0.707, 2.476], [3.747, 3.491, 2.325], [5.493, 0.801, 6.95], [9.201, 6.388, 0.727], [10.014, 9.491, 0.723], [8.13, 2.198, 5.024], [5.502, 3.843, 5.54], [1.674, 6.942, 1.85], [5.099, 9.256, 4.819], [2.526, 9.749, 0.626], [10.355, 8.898, 8.345], [8.36, 6.283, 8.359], [0.315, 3.64, 1.566], [3.774, 5.834, 7.566], [7.339, 2.175, 9.526]]}}, "structure_relaxed_by_dft": {"cubic_cell_side_angstrom": 11.14, "positions_angstrom": {"Al": [[6.596, 8.469, 11.077], [3.837, 6.26, 4.306], [5.455, 10.661, 10.108], [3.888, 7.633, 10.195], [1.199, 11.032, 9.085], [10.283, 1.611, 10.702], [3.346, 1.571, 10.62], [8.505, 10.142, 5.823], [6.651, 8.963, 7.727], [0.019, 2.168, 4.672]], "Nb": [[10.395, 5.398, 4.12], [5.816, 5.149, 10.964], [7.301, 7.0, 4.852], [11.016, 4.77, 7.802], [2.244, 2.291, 7.175]], "O": [[10.167, 2.204, 1.361], [9.86, 10.022, 6.921], [4.188, 2.398, 6.702], [3.62, 8.045, 4.366], [4.677, 2.01, 2.417], [10.955, 3.655, 3.65], [4.917, 4.699, 1.411], [3.49, 10.715, 1.773], [2.252, 0.193, 10.518], [6.242, 8.057, 3.707], [2.394, 4.511, 7.925], [9.217, 4.509, 8.04], [5.548, 5.764, 4.701], [0.477, 6.541, 3.449], [8.968, 2.596, 10.018], [8.158, 8.058, 0.71], [9.34, 9.906, 2.518], [2.009, 0.575, 7.645], [4.045, 3.899, 4.212], [0.67, 5.28, 9.454], [3.857, 7.443, 8.454], [10.121, 5.009, 1.78], [7.641, 6.136, 6.55], [7.001, 10.495, 6.839], [3.914, 9.421, 10.441], [1.849, 2.981, 2.515], [5.384, 7.16, 11.1], [2.799, 2.531, 9.23], [0.462, 3.035, 7.778], [7.392, 5.403, 0.814], [10.76, 0.897, 3.567], [0.906, 9.328, 8.689], [3.792, 5.328, 9.972], [9.813, 2.411, 5.803], [2.964, 5.898, 2.788], [7.261, 0.825, 2.026], [6.232, 9.132, 9.42], [6.019, 1.883, 5.172], [9.609, 9.185, 9.996], [5.271, 4.73, 7.221], [1.564, 2.3, 5.463], [4.91, 0.365, 8.55], [8.656, 6.117, 3.777], [10.938, 5.293, 5.881], [4.449, 10.609, 5.947], [5.834, 8.188, 6.318], [9.461, 0.179, 0.536], [3.189, 3.095, 0.375], [8.186, 8.174, 8.087], [9.294, 6.107, 10.156], [5.425, 10.501, 3.512], [6.098, 3.425, 10.169], [7.091, 1.994, 7.474], [8.522, 2.512, 3.357], [1.991, 8.607, 2.294], [0.604, 2.965, 10.865], [4.849, 0.897, 0.003], [2.463, 7.587, 0.132], [7.087, 0.487, 9.957], [0.571, 9.903, 0.608], [1.488, 5.082, 0.758], [7.303, 3.98, 5.28], [6.043, 9.934, 0.689], [8.33, 8.487, 5.26], [3.14, 6.026, 5.92], [8.321, 0.283, 4.65], [6.776, 5.897, 9.279], [10.885, 0.671, 9.416], [10.351, 6.938, 7.892], [10.714, 7.502, 1.14]], "Ta": [[2.162, 4.197, 10.079], [5.494, 0.268, 1.872], [9.194, 0.728, 2.495], [3.684, 3.531, 2.314], [5.459, 0.772, 6.836], [9.096, 6.32, 0.768], [9.924, 9.422, 0.755], [8.101, 2.202, 5.089], [5.444, 3.818, 5.528], [1.593, 6.898, 1.813], [5.004, 9.127, 4.782], [2.505, 9.709, 0.644], [10.298, 8.83, 8.287], [8.309, 6.254, 8.285], [0.323, 3.591, 1.556], [3.763, 5.782, 7.619], [7.323, 2.163, 9.372]]}}, "run_times": ["melt and quench on the learned potential PET-MAD-S 1.6 (with VASP's single points, to correct its pressure), 4 runs (102 atoms): 6,138 to 6,694 s each on 4 vCPUs (AMD EPYC).", "r²SCAN+rVV10 relaxation in VASP, 6 runs (96 to 102 atoms): 476 to 1,102 s each on 16 vCPUs (AMD EPYC, Intel Xeon).", "r²SCAN response to a field in VASP, 4 runs (102 atoms): 1,513 to 4,747 s each on 16 vCPUs (AMD EPYC).", "r²SCAN+rVV10 force constants in VASP, 4 runs (102 atoms): 516 to 949 s each on 16 vCPUs (AMD EPYC, Intel Xeon).", "r²SCAN+rVV10 elastic constants in VASP, 6 runs (96 to 102 atoms): 711 to 1,458 s each on 16 vCPUs (AMD EPYC, Intel Xeon).", "HSE06 levels in VASP, 4 runs (102 atoms): 169 to 316 s each on 16 vCPUs (AMD EPYC, Intel Xeon).", "r²SCAN optical spectrum in VASP, 4 runs (102 atoms): 385 to 694 s each on 16 vCPUs (AMD EPYC, Intel Xeon).", "r²SCAN response to a field in VASP (again, by damped steps, as the Born charges had missed their sum rule), 2 runs (102 atoms): 2,241 to 2,402 s each on 16 vCPUs (Intel Xeon).", "melt and quench on the learned potential PET-MAD-S 1.6, 2 runs (96 to 102 atoms): 8,744 to 9,305 s each on 4 vCPUs (AMD EPYC)."]}